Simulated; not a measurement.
{"formula": "CoNi2Cu", "space_group": "R3m", "property": "magnetic ground state among collinear orders", "method": {"name": "r²SCAN", "program": "dft", "known_error": "On metals of V to Ni other than oxides and halides in our tests, it told rightly whether a magnet has a net moment or is an antiferromagnet in 82 of 96, made strong magnets' net moments 14% too large on average, and gave moments to 13 of 22 that have no magnetic order. Its competing phases and elements may have used any of our builds. Put on one zero, their energies agreed within 0.13 meV per atom in nine of ten, but about one magnetic run in fifty ended in another state."}, "notes": ["The moments are spins alone, and a site's is that within a sphere whose radius is about 0.4 of its atom's shortest bond.", "A label such as Ni1 counts that element's sites, in the structure's order.", "Moments that are too large can reverse the polarisation's sign, as they do in iron.", "r²SCAN puts the magnetic metals Cr, Fe and Co too low in energy beside many of their compounds, so one that has been made can seem unstable, most of all where that element is among its competing phases.", "In our tests r²SCAN made most magnetic metals' net moments too large, a few by over half. A weak moment can be several times too large, and even a large one may not be real."], "caution": "Some of these results are doubtful; see the notes after them.", "values": {"magnetic_order": "ferromagnetic", "kind_of_order_is_decided_in_this_method": false, "net_moment_μB_per_formula_unit": 3.14, "magnetisation_T": 0.85, "site_moments_μB": {"Co": 1.98, "Ni1": 0.78, "Ni2": 0.64}, "spin_polarisation_at_fermi_level_percent": -68, "list_of_orders": [{"order": "parallel spins", "energy_meV_per_magnetic_atom": 0}, {"order": "spins opposed in none of the Co–Ni1 pairs at 2.45 Å, none of the Co–Co pairs at 2.47 Å and all of the Co–Ni2 pairs at 4.41 Å", "energy_meV_per_magnetic_atom": 4.1}, {"order": "spins opposed in half of the Co–Ni1 pairs at 2.45 Å, 1/3 of the Co–Co pairs at 2.47 Å and half of the Co–Ni2 pairs at 4.41 Å", "energy_meV_per_magnetic_atom": 82}]}, "structure": {"cell": {"a": 2.467, "c": 24.568}, "sites": [["Co", "3a", 0, 0, 0], ["Ni", "3a", 0, 0, 0.252], ["Ni", "3a", 0, 0, 0.5032], ["Cu", "3a", 0, 0, 0.7526]], "relaxed_in": "r²SCAN", "starting_structure": "a calculated one from the Alexandria database"}, "ground_state": {"method": "r²SCAN", "program": "dft", "energy_above_hull_meV_per_atom": 62}, "notes_on_the_results": {"notes": ["By their coarse meshes of k-points, the list's energies can be several meV off.", "The polarisation is averaged over about 0.1 eV, and is negative since it favours the minority spin.", "Another structure of this formula, one from Alexandria in space group R-3m, lies 24 meV per atom below the crystal.", "The magnetic order is undecided, since the lowest states are too close to rank with confidence. One of them has opposed spins and no net moment, and the values are for another.", "This is the lowest state found from 13 collinear starts. The list's distances and energies, per Co or Ni atom, are from rougher runs with fewer k-points, on the structure relaxed from parallel spins. With the full k-points, and relaxed only where that promised a gain, the best other state lies 3.3 meV per Co or Ni atom higher. The list leaves out further states, from +91 up."]}}